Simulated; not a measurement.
{"title": "Selective deposition: binding and first reactions of HexSH [hexanethiol] on bare Ru(0001)", "notation": "A star marks what is bound to the surface.", "series": [{"series": "Selective deposition: HexSH [hexanethiol] on each surface", "what_changes": "the surface"}, {"series": "Selective deposition: each inhibitor on bare Ru(0001)", "what_changes": "the inhibitor"}], "method": {"slab": "The slab was cut from the bulk crystal, with 4 atomic layers. The lowest 2 are held at the bulk's places. For this record DFT relaxed all but the 32 held atoms of the slab's 64 (Ru₆₄), in a periodic cell of 10.79 by 10.79 Å at 120° (1.01 nm²) that is 27.5 Å high.", "dft": "Plane-wave PAW DFT, with a cutoff of 510 eV (around which the plane waves fade out), a 3×3 mesh of k-points shifted from Γ by 0.5 and 0.5 of a step, Gaussian smearing of 0.2 eV and a dipole correction. Each gas is one molecule in a box, at the same cutoff. Structures were converged on r²SCAN+rVV10's own forces, to 0.03 eV/Å unless a doubt says otherwise, by our optimiser, in which a learned potential only chooses the next point. Each energy is then a single point with a search for lower electronic states, magnetic ones included. The values in optB88-vdW, rev-vdW-DF2 and RPBE are such single points on r²SCAN+rVV10's structures, and not those methods' own minima or saddles. RPBE has no dispersion term, so can put a state that dispersion binds, as it does a large adsorbed molecule, far too high.", "search_for_poses": "Poses of the whole molecule were proposed by the learned potential PET-MAD-S 1.6.0 and another learned potential, from 240 starts and by brief heating. DFT relaxed 6 of the lowest. The bound state is the lowest that stayed whole, of those and of the reactions' own starts, and a lower one may exist.", "search_for_reactions": "The sorts of reaction were chosen by rule, from the molecule's groups and the face's sites. Each was searched with the potential PET-MAD (PET-MAD-S 1.6, learned from r²SCAN without spin), with D3(BJ) added, from many docked starts at a few sites of each kind and from the lowest poses, by climbing from half-made bonds and by driving them. DFT followed the likeliest paths of the likeliest sorts, going by their tops and by how firmly their products are held. A product is its own path's, and a lower one may lie at another site. A saddle has a negative curvature in DFT, and was followed down on both sides. No barrier was searched for between the gas, the bound state and a path's own start. A lower path, or another reaction altogether, may exist.", "warnings": "The optimiser's points go through the program's interface for dynamics, which can warn of a trajectory's energy whenever the search jumps to an unrelated structure. A real change of electronic state at a given structure shows against its single point, and is then listed as a doubt.", "states": "All of these are r²SCAN+rVV10's, unless a key names another method. An atom's number is its place in the cell, and a bonded neighbour is any atom within about 1.3 times the sum of the covalent radii, which at a saddle can be a mere contact. Energies count from the surface before the step, with any arriving gas far away. An imaginary wavenumber is from DFT's curvature along a direction that the optimiser's model gave, so its size is a lower limit. Where a molecule has no bound empty level, its LUMO is a state of its box. A d band's centre is taken from 10 eV below the Fermi level to 5 eV above. The dipole is the whole cell's, and is positive where its positive end is on top. Positions are those of the molecule and the atoms that hold it, with the vacuum along +z."}, "known_errors": ["This method's transition states missed our check against measurements: r²SCAN+rVV10 put 18 of 19, mostly of small molecules on silicon and metals, lower against the gas than experiments do, and was off by 0.38 eV on average (76% of their mean size, or 3.7 decades in a rate at 250 °C), and rev-vdW-DF2 by 0.30 eV (59%). A second check judged r²SCAN+rVV10's mean errors by pass marks that we fixed beforehand. Its measurements are mostly of small molecules, and its desorptions mostly of weakly bound ones, near 200 K. The 55 free-energy barriers to desorption from metals were 22% off, mostly too high, which passes, but is no better than guessing one value for all (rev-vdW-DF2 was 30% off, mostly too low, and misses). Without Au and Ag r²SCAN+rVV10's error is 32%, which would miss. The 31 on bare oxides and graphite were 18% off, which passes (rev-vdW-DF2 was 29% off, and misses). The 20 prefactors of desorption were 1.5 decades off, mostly too high, which only just passes, but is no better than guessing one value for all. The 16 free-energy barriers to a first reaction on metals were 26% off, mostly too low, which misses (rev-vdW-DF2 was 26% off, mostly too low, and misses). The 14 free-energy barriers to a layer's decomposition on metals were 51% off, mostly too high, which misses, and is no better than guessing one value for all (rev-vdW-DF2 was 50% off, and misses). The worst was four times too high, in a perfect layer that left its fragments no free site, and 3 more layers gave no value. The 10 chances that a precursor reacts at a collision were 4.2 decades off, too high in 8, which misses, and is no better than guessing one value for all (rev-vdW-DF2 was 4.0 decades off, too high in 8, and misses). About half of those references are our estimates from the dose that saturates a face, whereas the calculation is for its best site. The 12 chances that H₂ or CH₄ reacts at a collision with a metal were 1.6 decades off, too high in 12, which passes (rev-vdW-DF2 was 1.0 decades off, too high in 10, and passes). The 43 full layers' densities were 27% off, which misses. On metals the outcome was right for 42 of 43 molecules that react on heating, and 18 of 27 that leave whole, which misses. Another 5 of its slowest cases hadn't ended. No rate was checked for a precursor of Mo, Ru or Hf, on a native oxide, or for any precursor on a layer.", "In r²SCAN+rVV10, 39 bound states moved by 0.02 eV on average (1% of the binding), and by 0.2 eV at most. The tops of 34 fastest reactions moved by 0.11 eV (11% of the barrier): four were lower by 0.1 to 0.5 eV, and three were higher, the worst by 0.8 and 1.2 eV. Once a slower reaction's top fell by 0.5 eV, which made it the fastest. Both searches share their potentials and their rules for sites, so they can miss the same path.", "Outside the rates, energies are electronic ones, extrapolated to no smearing, with no zero-point, thermal or entropy terms and no spin–orbit coupling. They hold for this slab and coverage, and the slab's size wasn't varied for this case.", "The face is one ideal slab, without steps, defects or impurities other than any that its description names, and it carries one such molecule in each cell.", "These are calculated steps on ideal slabs, and no forecast of whether or where a film grows, even where the methods agree. A rule that we built on such steps called 22 of 50 published cases of selective deposition rightly (44%), where always saying “no selectivity” gets 25."], "binding": {"value": {"quantity": "adsorption energy, which is negative where it binds. With its sign turned it's the barrier to desorption, if none lies in the way of adsorption", "eV": {"r²SCAN+rVV10": -2.33, "optB88-vdW": -1.95, "rev-vdW-DF2": -1.97, "RPBE": -0.32}, "agreement": "The slab's 3 methods with dispersion agree on the sign, and span 0.38 eV, or 16% of r²SCAN+rVV10's value. RPBE, without dispersion, has the same sign as r²SCAN+rVV10."}, "relaxed_poses_above_the_lowest_in_r²SCAN+rVV10_eV": "0.00 (it reacted), 0.05 (it reacted), 1.45, 1.45, 1.58, 1.58. These are the relaxations' own energies, before any search for a lower magnetic state.", "held_by": "2 bonds between its S and the face's Ru", "shortest_distances_Å": {"its S to the face's Ru": 2.3}, "states": {"the surface alone": {"bonded_neighbours_Å": {"Ru51": "9 Ru at 2.57 to 2.70", "Ru56": "9 Ru at 2.57 to 2.70"}, "bader_charges_e": {"Ru51": -0.06, "Ru56": -0.06}, "work_function_eV": 5.15, "d_band_centres_from_the_fermi_level_eV": {"Ru51": -1.65, "Ru56": -1.65}, "dipole_e_Å": 0.02}, "the free molecule": {"bonded_neighbours_Å": {"S71": "H85 1.34, C70 1.82"}, "bader_charges_e": {"S71": 0.0}, "homo_lumo_gap_eV": {"r²SCAN+rVV10": 5.42}}, "the bound molecule": {"bonded_neighbours_Å": {"Ru51": "S71 2.31, 9 Ru at 2.63 to 2.76", "Ru56": "S71 2.30, 9 Ru at 2.62 to 2.78", "S71": "H85 1.36, C70 1.84, Ru56 2.30, Ru51 2.31"}, "bader_charges_e": {"Ru51": 0.01, "Ru56": 0.02, "S71": -0.07, "sum over the atoms from the gas": -0.03}, "work_function_eV": 3.7, "dipole_e_Å": 0.82}}, "vibrations": {"method": "r²SCAN+rVV10, harmonic, with imaginary wavenumbers written as negative", "moving_atoms": "C6H14S", "zero_point_energy_less_the_reactants_eV": -0.03, "wavenumbers_per_cm": [3080, 3068, 3063, 3040, 3024, 3017, 3000, 2998, 2991, 2990, 2967, 2794, 2732, 2441, 1481, 1478, 1473, 1464, 1432, 1424, 1395, 1391, 1376, 1366, 1328, 1307, 1302, 1264, 1260, 1234, 1195, 1187, 1122, 1102, 1073, 1059, 1037, 1015, 951, 920, 894, 827, 781, 740, 694, 607, 559, 476, 402, 350, 296, 258, 250, 188, 174, 154, 135, 108, 90, 70, 55, 45, 16]}, "positions_Å": "Ru51 -1.36 5.44 12.38; Ru56 0.02 7.79 12.35; C65 1.05 13.22 15.95; C66 -0.08 12.27 15.59; C67 0.13 10.85 16.10; C68 -0.94 9.87 15.63; C69 -0.84 8.50 16.30; C70 -1.63 7.40 15.60; S71 -0.66 6.65 14.22; H72 0.87 14.21 15.54; H73 2.00 12.86 15.55; H74 1.14 13.31 17.04; H75 -0.17 12.22 14.48; H76 -1.05 12.66 15.92; H77 1.11 10.49 15.77; H78 0.15 10.87 17.20; H79 -0.82 9.74 14.53; H80 -1.94 10.28 15.77; H81 -1.19 8.58 17.33; H82 0.22 8.20 16.36; H83 -1.89 6.57 16.26; H84 -2.55 7.78 15.13; H85 0.30 6.14 15.04"}, "reactions": [{"sort": "a reaction in which its S–H bond parts", "equation": "HexSH → C₆H₁₃S* + H*", "reacting_bonds": {"where_the_path's_search_began": "as in a pose that reacted while it was relaxed", "bonds_to_break": ["S71–H85"], "pairs_that_the_search_drew_together": ["S71–Ru64", "H85–Ru56"]}, "outcome": "No barrier was found along this path. DFT followed it downhill to the reacted state. It starts 0.47 eV below the reactants apart, with the gas's nearest atom 3.6 Å from one of the surface's.", "values": [{"quantity": "reaction energy with all the products on the surface, from the reactants apart", "eV": {"r²SCAN+rVV10": -3.76, "optB88-vdW": -3.22, "rev-vdW-DF2": -3.3, "RPBE": -1.66}, "agreement": "The slab's 3 methods with dispersion agree on the sign, and span 0.54 eV, or 14% of r²SCAN+rVV10's value. RPBE, without dispersion, has the same sign as r²SCAN+rVV10."}], "states": [{"state": "the path's start", "is": "no minimum, but the point from which DFT's free relaxation began, as the potential's search placed it", "energy_eV": -0.47, "lengths_Å": {"S71–H85": 1.34, "S71–Ru64": 4.02, "H85–Ru56": 4.66}}, {"state": "the path's end", "is": "a minimum", "energy_eV": -3.76, "lengths_Å": {"S71–H85": 3.22, "S71–Ru64": 2.27, "H85–Ru56": 1.91}, "bonded_neighbours_Å": {"Ru56": "H85 1.91, 9 Ru at 2.58 to 2.73", "Ru64": "S71 2.27, 9 Ru at 2.58 to 2.81", "S71": "C70 1.84, Ru64 2.27, Ru52 2.29, Ru49 2.30", "H85": "Ru52 1.83, Ru56 1.91, Ru51 1.92"}, "bader_charges_e": {"Ru56": 0.01, "Ru64": 0.05, "S71": -0.38, "H85": -0.28, "sum over the atoms from the gas": -0.56}, "work_function_eV": 3.98, "dipole_e_Å": 0.66, "other_bonds_since_the_reactants": "Ru49–S71, Ru51–H85, Ru52–S71 and Ru52–H85 formed"}], "positions_Å": {"the path's end": "Ru49 -4.05 10.19 12.35; Ru51 -1.33 5.43 12.31; Ru52 -2.67 7.77 12.39; Ru56 0.02 7.79 12.32; Ru64 -5.46 7.76 12.34; C65 -0.41 4.28 16.12; C66 -1.90 4.33 15.82; C67 -2.56 5.65 16.18; C68 -4.00 5.72 15.71; C69 -4.79 6.95 16.15; C70 -4.17 8.30 15.80; S71 -4.11 8.57 13.98; H72 0.03 3.33 15.80; H73 -0.22 4.40 17.19; H74 0.11 5.08 15.59; H75 -2.43 3.51 16.32; H76 -2.05 4.15 14.74; H77 -2.51 5.81 17.26; H78 -1.98 6.47 15.72; H79 -4.55 4.83 16.03; H80 -4.01 5.67 14.60; H81 -4.89 6.93 17.24; H82 -5.80 6.92 15.74; H83 -4.76 9.13 16.19; H84 -3.13 8.41 16.14; H85 -1.35 7.01 13.40"}}, {"sort": "scission of its S–H bond", "equation": "HexSH → C₆H₁₃S* + H*, by S–H scission", "reacting_bonds": {"where_the_path's_search_began": "with the molecule's H brought to a Ru atom bonded to nine Ru, and its S to a Ru atom bonded to nine Ru", "bonds_to_break": ["S71–H85"], "pairs_that_the_search_drew_together": ["H85–Ru55", "S71–Ru51"]}, "outcome": "One saddle was found on the path.", "doubts": ["Some of these results are doubtful; see the notes after them."], "values": [{"quantity": "barrier, from the bound molecule to the highest saddle", "eV": {"r²SCAN+rVV10": 0.16, "optB88-vdW": 0.19, "rev-vdW-DF2": 0.17, "RPBE": 0.14}, "agreement": "The slab's 3 methods with dispersion span 0.03 eV, or 19% of r²SCAN+rVV10's value."}, {"quantity": "energy of the highest saddle, from the reactants apart", "eV": {"r²SCAN+rVV10": -2.17, "optB88-vdW": -1.77, "rev-vdW-DF2": -1.81, "RPBE": -0.18}, "agreement": "The slab's 3 methods with dispersion agree on the sign, and span 0.40 eV, or 18% of r²SCAN+rVV10's value. RPBE, without dispersion, has the same sign as r²SCAN+rVV10."}, {"quantity": "reaction energy with all the products on the surface, from the reactants apart", "eV": {"r²SCAN+rVV10": -3.78, "optB88-vdW": -3.25, "rev-vdW-DF2": -3.32, "RPBE": -1.71}, "agreement": "The slab's 3 methods with dispersion agree on the sign, and span 0.53 eV, or 14% of r²SCAN+rVV10's value. RPBE, without dispersion, has the same sign as r²SCAN+rVV10."}], "notes": ["In the potential, 11 of the 42 paths that were found reached the product with no saddle."], "states": [{"state": "the saddle", "is": "a saddle", "energy_eV": -2.17, "lengths_Å": {"S71–H85": 1.43, "H85–Ru55": 2.16, "S71–Ru51": 2.29}, "imaginary_wavenumber_per_cm": 85, "bonded_neighbours_Å": {"Ru51": "S71 2.29, 9 Ru at 2.61 to 2.78", "Ru55": "9 Ru at 2.57 to 2.77, S71 2.64", "S71": "H85 1.43, C70 1.86, Ru56 2.27, Ru51 2.29, Ru55 2.64", "H85": "S71 1.43"}, "bader_charges_e": {"Ru51": 0.02, "Ru55": -0.03, "S71": -0.15, "H85": -0.03, "sum over the atoms from the gas": -0.11}, "work_function_eV": 3.82, "dipole_e_Å": 0.76, "other_bonds_since_the_reactants": "Ru56–S71 formed"}, {"state": "the path's end", "is": "a minimum", "energy_eV": -3.78, "lengths_Å": {"S71–H85": 3.22, "H85–Ru55": 1.82, "S71–Ru51": 2.3}, "bonded_neighbours_Å": {"Ru51": "S71 2.30, 9 Ru at 2.59 to 2.80", "Ru55": "H85 1.82, S71 2.29, 9 Ru at 2.63 to 2.78", "S71": "C70 1.85, Ru56 2.28, Ru55 2.29, Ru51 2.30", "H85": "Ru55 1.82, Ru59 1.92, Ru54 1.93"}, "bader_charges_e": {"Ru51": 0.05, "Ru55": 0.14, "S71": -0.37, "H85": -0.28, "sum over the atoms from the gas": -0.58}, "work_function_eV": 4.05, "dipole_e_Å": 0.62, "other_bonds_since_the_reactants": "Ru54–H85, Ru55–S71, Ru56–S71 and Ru59–H85 formed"}], "notes_on_the_results": {"doubts": ["Another proposed path, which might be lower, came to nothing in DFT. The path has a hump, at which no saddle was found."]}}, {"sort": "scission of one of its C–H bonds", "equation": "HexSH → C₆H₁₃S* + H*, by C–H scission", "reacting_bonds": {"where_the_path's_search_began": "at a C bonded to one C, two H and one S, over one Ru atom", "bonds_to_break": ["C70–H84"], "pairs_that_the_search_drew_together": ["H84–Ru56", "C70–Ru56"]}, "outcome": "One saddle was found on the path. The product has a lower form, which a learned potential found and DFT relaxed, and the way to it wasn't calculated. The reaction energy is that form's.", "doubts": ["Some of these results are doubtful; see the notes after them."], "values": [{"quantity": "barrier, from the bound molecule to the highest saddle", "eV": {"r²SCAN+rVV10": 0.63, "optB88-vdW": 0.76, "rev-vdW-DF2": 0.64, "RPBE": 0.87}, "agreement": "The slab's 3 methods with dispersion span 0.13 eV, or 21% of r²SCAN+rVV10's value."}, {"quantity": "energy of the highest saddle, from the reactants apart", "eV": {"r²SCAN+rVV10": -1.69, "optB88-vdW": -1.19, "rev-vdW-DF2": -1.33, "RPBE": 0.55}, "agreement": "The slab's 3 methods with dispersion agree on the sign, and span 0.50 eV, or 30% of r²SCAN+rVV10's value. RPBE, without dispersion, has the opposite sign to r²SCAN+rVV10."}, {"quantity": "reaction energy with all the products on the surface, from the reactants apart", "eV": {"r²SCAN+rVV10": -2.64, "optB88-vdW": -2.03, "rev-vdW-DF2": -2.19, "RPBE": -0.2}, "agreement": "The slab's 3 methods with dispersion agree on the sign, and span 0.61 eV, or 23% of r²SCAN+rVV10's value. RPBE, without dispersion, has the same sign as r²SCAN+rVV10."}], "states": [{"state": "the saddle", "is": "a saddle", "energy_eV": -1.69, "lengths_Å": {"C70–H84": 1.44, "H84–Ru56": 1.67, "C70–Ru56": 2.32}, "imaginary_wavenumber_per_cm": 895, "bonded_neighbours_Å": {"Ru56": "H84 1.67, C70 2.32, 9 Ru at 2.63 to 2.76, S71 2.72", "C70": "H83 1.09, C69 1.53, S71 1.81, Ru56 2.32", "H84": "Ru56 1.67"}, "bader_charges_e": {"Ru56": 0.06, "C70": -0.22, "H84": 0.0, "sum over the atoms from the gas": -0.19}, "work_function_eV": 3.8, "dipole_e_Å": 0.76, "other_bonds_since_the_reactants": "Ru51–H80, Ru52–S71, Ru53–S71 and Ru56–S71 formed"}, {"state": "the settled product", "bonded_neighbours_Å": {"Ru56": "C70 2.18, 9 Ru at 2.60 to 2.77, S71 2.76", "C70": "H83 1.09, C69 1.52, S71 1.79, Ru56 2.18", "H84": "Ru60 1.89, Ru64 1.89, Ru59 1.90"}, "bader_charges_e": {"Ru56": 0.12, "C70": -0.25, "H84": -0.3}, "work_function_eV": 3.87, "dipole_e_Å": 0.72}], "notes_on_the_results": {"doubts": ["Another proposed path, which might be lower, came to nothing in DFT. It reacted in another way first."]}}], "other_sorts_that_were_searched": [{"sort": "scission of its C–S bond", "equation": "HexSH → SH* + C₆H₁₃*", "outcome": "The potential ranked it behind those above, so DFT didn't follow it."}], "rates": {"about": "Rates are by transition-state theory, from each named method's energies on r²SCAN+rVV10's structures, with a value for each temperature. The spread is the range of the methods' logarithms. rev-vdW-DF2 and optB88-vdW are close kin, so their agreement shows little. Gases are ideal, with their translation, rigid rotation, symmetry number and spin. Calculated vibrations are r²SCAN+rVV10's harmonic ones, of the whole molecule and of the surface's light atoms that it engages. A small imaginary one counts as real, and any under 50 cm⁻¹ is raised to that. Estimated vibrations come from a rule of ours, which turns a gas's rigid motions into soft vibrations and is fitted to calculated ones, so their prefactors are only typical ones. On 919 calculated states, most of them outside that fit, it misses the free energy's thermal part by 12% on average (about 13-fold in a rate at 280 °C), and by far more with bulky ligands, so it's shifted to match a like calculated state where there is one. Every site is taken to cover 0.2 nm², to match the calculated one, to ignore its neighbours and to trap each molecule that strikes it while it's empty. Desorption follows from that by detailed balance. “At once” marks a constant over kT/h, about 10¹³ s⁻¹, where this theory fails and no spread is given. A reaction's rate is how fast an unreacted site is converted for good, if that were its only reaction. A product can fall back until its by-product leaves, or until a further step uses it up, which is assumed to take a second. Only the time that a site spends unreacted is counted, so a rate can exceed that step's. A reaction with no barrier, whose product lies below the bound molecule, is taken straight from the gas, with no wait as that molecule, so its rate is an upper limit. An H atom that splits off an arriving molecule on a metal is assumed not to return. The rate includes the wait for a molecule, so it can't exceed the collisions, and methods that all reach that limit may still differ on the barrier. Tunnelling, other conformers and a weakly bound molecule's free gliding are left out, so the spread isn't the whole error. These are single steps on an ideal face, and not rates of growth.", "celsius": [150, 250, 350, 450], "gas_pressure_Pa": 10, "log10_collisions_with_a_site_per_second": [4.4, 4.3, 4.3, 4.3], "the_whole_molecule": {"vibrations": "calculated", "entropy_of_adsorption_J_per_mol_K_at_250_C_and_1_bar": -203, "desorption": {"log10_prefactor_per_second_at_250_C": 18.7, "arrhenius_activation_energy_eV_at_250_C": {"r²SCAN+rVV10": 2.29, "rev-vdW-DF2": 1.94, "optB88-vdW": 1.92}, "log10_rate_constant_per_second": {"r²SCAN+rVV10": [-8.6, -3.4, 0.1, 2.7], "rev-vdW-DF2": [-4.4, 0.0, 3.0, 5.2], "optB88-vdW": [-4.2, 0.2, 3.2, 5.3], "spread": [4.4, 3.6, 3.1, 2.6]}}, "log10_share_of_sites_taken_if_it_did_not_react": {"r²SCAN+rVV10": [0.0, 0.0, 0.0, 0.0], "rev-vdW-DF2": [0.0, 0.0, 0.0, -1.0], "optB88-vdW": [0.0, 0.0, 0.0, -1.1], "spread": [0.0, 0.0, 0.0, 1.1]}}, "reactions": [{"equation": "HexSH → C₆H₁₃S* + H*", "note": "No barrier was found on the path to its product, so its rate is an upper limit.", "vibrations": "calculated", "log10_chance_that_a_colliding_molecule_reacts_before_it_leaves": {"r²SCAN+rVV10": [0.0, 0.0, 0.0, 0.0], "rev-vdW-DF2": [0.0, 0.0, 0.0, 0.0], "optB88-vdW": [0.0, 0.0, 0.0, 0.0], "spread": [0.0, 0.0, 0.0, 0.0]}, "log10_rate_per_site_per_second_if_it_were_the_only_reaction": {"r²SCAN+rVV10": [4.4, 4.3, 4.3, 4.3], "rev-vdW-DF2": [4.4, 4.3, 4.3, 4.3], "optB88-vdW": [4.4, 4.3, 4.3, 4.3], "spread": [0.0, 0.0, 0.0, 0.0]}}, {"equation": "HexSH → C₆H₁₃S* + H*, by S–H scission", "vibrations": "calculated and estimated", "over_its_transition_state_from_the_bound_molecule": {"log10_prefactor_per_second_at_250_C": 12.8, "log10_rate_constant_per_second": {"r²SCAN+rVV10": [10.4, 10.9, 11.2, 11.4], "rev-vdW-DF2": [10.3, 10.8, 11.1, 11.4], "optB88-vdW": [10.1, 10.6, 11.0, 11.2], "spread": [0.3, 0.3, 0.2, 0.2]}}, "log10_rate_per_site_per_second_if_it_were_the_only_reaction": {"r²SCAN+rVV10": [4.4, 4.3, 4.3, 4.3], "rev-vdW-DF2": [4.4, 4.3, 4.3, 4.3], "optB88-vdW": [4.4, 4.3, 4.3, 4.3], "spread": [0.0, 0.0, 0.0, 0.0]}}, {"equation": "HexSH → C₆H₁₃S* + H*, by C–H scission", "note": "By r²SCAN+rVV10 at 250 °C its H could return within a second, so its rate holds only if that H is carried off.", "vibrations": "calculated and estimated", "over_its_transition_state_from_the_bound_molecule": {"log10_prefactor_per_second_at_250_C": 12.8, "log10_rate_constant_per_second": {"r²SCAN+rVV10": [5.4, 6.8, 7.8, 8.5], "rev-vdW-DF2": [5.3, 6.7, 7.7, 8.4], "optB88-vdW": [3.9, 5.6, 6.8, 7.6], "spread": [1.5, 1.2, 1.0, 0.9]}}, "log10_rate_per_site_per_second_if_it_were_the_only_reaction": {"r²SCAN+rVV10": [4.3, 4.3, 4.3, 4.3], "rev-vdW-DF2": [4.3, 4.3, 4.3, 4.3], "optB88-vdW": [3.8, 4.3, 4.3, 4.3], "spread": [0.5, 0.0, 0.0, 0.0]}}]}, "run_times": ["placing of the adsorbate's starts, by geometry alone: 4 s on 4 vCPUs (AMD EPYC).", "relaxations with a learned potential, and not DFT, 2 runs (85 atoms): 1 to 31 s each on one shared H100.", "anneals by molecular dynamics, and relaxations with a learned potential, and not DFT, 4 runs (85 atoms): 32 to 66 s each on one shared H100.", "search for poses with the learned potential PET-MAD-S 1.6.0 and D3 (85 atoms): 1,200 s on 16 vCPUs (AMD EPYC).", "r²SCAN+rVV10 relaxation, with the learned potential PET-MAD choosing the steps, 10 runs (64 to 85 atoms): 88 to 639 s each on 16 vCPUs (AMD EPYC, Intel Xeon).", "r²SCAN+rVV10 single point, with a search for lower electronic states, 13 runs (64 to 85 atoms): 677 to 1,164 s each on 16 vCPUs (AMD EPYC).", "r²SCAN+rVV10 relaxation of a molecule in the DFT code, with the learned potential PET-MAD choosing the steps (21 atoms): 25 s on 8 vCPUs (AMD EPYC).", "r²SCAN+rVV10 single point of a molecule in the DFT code, with a search for lower electronic states (21 atoms): 30 s on 8 vCPUs (AMD EPYC).", "search for the step's paths with the learned potential PET-MAD and D3(BJ), 3 runs (85 atoms): 2,136 to 3,170 s each on 16 vCPUs (AMD EPYC).", "r²SCAN+rVV10 search for saddles and their ends in the DFT code, with the learned potential PET-MAD choosing the steps, 3 runs (85 atoms): 1,380 to 9,353 s each on 16 vCPUs (AMD EPYC, Intel Xeon).", "rev-vdW-DF2 single point of a molecule in the DFT code, with a search for lower electronic states (21 atoms): 24 s on 8 vCPUs (AMD EPYC).", "optB88-vdW single point of a molecule in the DFT code, with a search for lower electronic states (21 atoms): 24 s on 8 vCPUs (AMD EPYC).", "RPBE single point of a molecule in the DFT code, with a search for lower electronic states (21 atoms): 14 s on 8 vCPUs (AMD EPYC).", "rev-vdW-DF2 single point, with a search for lower electronic states, 3 runs (64 to 85 atoms): 237 to 617 s each on 16 vCPUs (AMD EPYC).", "optB88-vdW single point, with a search for lower electronic states, 3 runs (64 to 85 atoms): 221 to 426 s each on 16 vCPUs (AMD EPYC).", "RPBE single point, with a search for lower electronic states, 3 runs (64 to 85 atoms): 198 to 445 s each on 16 vCPUs (AMD EPYC).", "rev-vdW-DF2 single points on 3 structures in the DFT code, with a search for lower electronic states, 2 runs (85 atoms): 983 to 1,094 s each on 16 vCPUs (AMD EPYC).", "optB88-vdW single points on 3 structures in the DFT code, with a search for lower electronic states, 2 runs (85 atoms): 921 to 1,289 s each on 16 vCPUs (AMD EPYC).", "RPBE single points on 3 structures in the DFT code, with a search for lower electronic states, 2 runs (85 atoms): 958 to 1,238 s each on 16 vCPUs (AMD EPYC).", "r²SCAN+rVV10 force constants by finite differences in the DFT code, 4 runs (85 atoms): 3,139 to 4,339 s each on 16 vCPUs (AMD EPYC).", "r²SCAN+rVV10 force constants by finite differences in the DFT code (21 atoms): 573 s on 8 vCPUs (AMD EPYC)."]}